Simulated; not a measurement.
{"formula": "Bi2Mo2O9", "space_group": "P2_1/c", "property": "relaxed structure and ground state", "method": {"name": "r²SCAN", "program": "dft", "spin_orbit_shift_from": {"band gap": "r²SCAN+SOC", "formation energy": "r²SCAN+SOC"}, "in_general": "The crystal is relaxed with density functional theory in a plane-wave PAW code, using r²SCAN, a meta-GGA functional, with spin. DFT starts from a learned potential's guess (PET-MAD or PET-OMat) where that lies near the starting structure, and from the starting structure too where the guess goes far. A few collinear magnetic orders are tried wherever a moment survives, and the relaxation keeps the starting symmetry unless such an order lowers it. All this is at 0 K, for perfectly ordered crystals, without zero-point energy, spin–orbit coupling, a Hubbard U or long-range dispersion forces.", "caveats": ["The edges weren't searched for, so the gap with spin–orbit coupling may be narrower."]}, "values": {"volume_Å3_per_atom": 14.84, "density_g_per_cm3": 6.49, "formation_energy_eV_per_atom": -1.857, "cohesive_energy_eV_per_atom": 5.04, "band_gap_eV": 3.03, "least_direct_gap_eV": 3.06, "formation_energy_with_spin_orbit_eV_per_atom": -1.777, "band_gap_with_spin_orbit_eV": 2.79, "magnetic_order": "none"}, "structure": {"cell": {"a": 11.875, "b": 10.834, "c": 16.846, "beta": 134.59}, "sites": [["Bi", "4e", 0.0036, 0.1232, 0.2438], ["Bi", "4e", 0.3394, 0.6219, 0.2527], ["Bi", "4e", 0.3455, 0.6231, 0.6038], ["Bi", "4e", 0.3571, 0.1205, 0.5998], ["Mo", "4e", 0.0042, 0.6259, 0.921], ["Mo", "4e", 0.0069, 0.6283, 0.5889], ["Mo", "4e", 0.3277, 0.6225, 0.9172], ["Mo", "4e", 0.3373, 0.1323, 0.9206], ["O", "4e", 0.0817, 0.2427, 0.6798], ["O", "4e", 0.0824, 0.5073, 0.8993], ["O", "4e", 0.0925, 0.0075, 0.9067], ["O", "4e", 0.0981, 0.7425, 0.6953], ["O", "4e", 0.1372, 0.2057, 0.0364], ["O", "4e", 0.1491, 0.0549, 0.5988], ["O", "4e", 0.157, 0.5645, 0.6014], ["O", "4e", 0.1687, 0.6876, 0.0577], ["O", "4e", 0.207, 0.5126, 0.8088], ["O", "4e", 0.2158, 0.2536, 0.8984], ["O", "4e", 0.2177, 0.743, 0.9086], ["O", "4e", 0.2246, 0.0122, 0.8218], ["O", "4e", 0.4297, 0.5451, 0.0437], ["O", "4e", 0.443, 0.067, 0.0559], ["O", "4e", 0.4541, 0.692, 0.9066], ["O", "4e", 0.4586, 0.1866, 0.9044], ["O", "4e", 0.4672, 0.7366, 0.7529], ["O", "4e", 0.4735, 0.0074, 0.7478]], "relaxed_in": "r²SCAN", "starting_structure": "a measured one from the Crystallography Open Database", "before_relaxation": {"space_group": "P2_1/c", "cell": {"a": 11.899, "b": 10.813, "c": 16.86, "beta": 134.76}, "sites": [["Bi", "4e", 0.0027, 0.1232, 0.2441], ["Bi", "4e", 0.3408, 0.6228, 0.253], ["Bi", "4e", 0.345, 0.6229, 0.6033], ["Bi", "4e", 0.3566, 0.1209, 0.6002], ["Mo", "4e", 0.0053, 0.625, 0.9216], ["Mo", "4e", 0.0079, 0.6272, 0.5893], ["Mo", "4e", 0.3301, 0.623, 0.9173], ["Mo", "4e", 0.3365, 0.1321, 0.9209], ["O", "4e", 0.075, 0.241, 0.674], ["O", "4e", 0.079, 0.505, 0.899], ["O", "4e", 0.091, 0.006, 0.907], ["O", "4e", 0.098, 0.74, 0.694], ["O", "4e", 0.137, 0.2, 0.038], ["O", "4e", 0.143, 0.056, 0.595], ["O", "4e", 0.158, 0.563, 0.605], ["O", "4e", 0.168, 0.687, 0.056], ["O", "4e", 0.211, 0.512, 0.808], ["O", "4e", 0.214, 0.249, 0.899], ["O", "4e", 0.22, 0.743, 0.909], ["O", "4e", 0.227, 0.011, 0.823], ["O", "4e", 0.432, 0.546, 0.044], ["O", "4e", 0.436, 0.066, 0.053], ["O", "4e", 0.449, 0.692, 0.903], ["O", "4e", 0.453, 0.187, 0.903], ["O", "4e", 0.467, 0.739, 0.752], ["O", "4e", 0.472, 0.007, 0.745]]}}, "measured": ["The calculation began from the structure of COD 1529758 (Chen and Sleight, Journal of Solid State Chemistry, 1986)."], "notes_on_the_results": {"notes": ["Relaxed Bi₂Mo₂O₉: space group P2_1/c, 104 atoms in the primitive cell, 14.84 Å³ per atom, 6.49 g/cm³", "Neighbours: Bi1 has 8 O at 2.34 to 2.55 Å [BiO₈ square antiprism]. Bi2 and Bi3 have 8 O at 2.16 to 2.87 Å. Bi4 has 8 O at 2.19 to 2.91 Å. Mo1, Mo2, Mo3 and Mo4 have 4 O at 1.74 to 1.80 Å [MoO₄ tetrahedron, angles 105 to 117°]. O1, O7, O9, O13 and O16 have 1 Mo at 1.75 to 1.78 Å and 1 Bi at 2.30 to 2.52 Å (Mo–O–Bi 133 to 144°). O2, O3, O10, O11, O14 and O15 have 1 Mo at 1.77 to 1.80 Å and 2 Bi (1 at 2.38 to 2.51 and 1 at 2.75 to 2.91 Å). O4, O6, O8 and O12 have 1 Mo at 1.77 to 1.80 Å and 2 Bi at 2.46 to 2.75 Å. O5 has 1 Mo at 1.74 Å and 1 Bi at 2.75 Å (Mo–O–Bi 131°). O17 and O18 have 3 Bi at 2.16 to 2.21 Å. The shortest Bi–Bi distance is 3.56 Å, Bi–Mo 3.79 Å and Mo–Mo 3.86 Å.", "Formation energy: −1.857 eV per atom, from rhombohedral Bi (space group R-3m), bcc Mo (space group Im-3m) and O₂ molecules.", "Magnetism: no moments survive from a start with parallel spins.", "Band gap (r²SCAN): 3.03 eV, indirect, from the zone-boundary point k = (0, 0, 0.5) to a point near k = (0.5, 0, −0.33). The least direct gap is 3.06 eV, at a point near k = (0.13, 0.02, 0.18). Here k is in the reciprocal axes of the conventional cell.", "Band gap in r²SCAN, with spin–orbit coupling: 2.79 eV, against 3.03 eV without it. The edges weren't searched for, so the gap with it may be narrower. With it the least direct gap is 2.83 eV.", "In r²SCAN the coupling raises the formation energy by 0.080 eV per atom, to −1.777."]}, "run_times": {"this_calculation": ["The learned potential PET-MAD, first guess at the structure, which DFT may not use (104 atoms): 50 s on 4 vCPUs (AMD EPYC).", "r²SCAN single point, 3 runs (104 atoms): from 40 s (8 k-points, spin-polarised) to 68 s (36 k-points) on 16 vCPUs, summing to 2.7 min.", "r²SCAN relaxation (104 atoms, 8 k-points, 7 steps): 48 s on 16 vCPUs (AMD EPYC).", "r²SCAN single point with band energies, 5 runs (104 atoms, 8 k-points): from 47 s (bands at 10 k-points) to 1.8 min (bands at 45 k-points) on 16 vCPUs (AMD EPYC), summing to 6.8 min.", "r²SCAN+SOC single point with band energies (104 atoms, 4 k-points, bands at 14 k-points): 10 min on 16 vCPUs (Intel Xeon).", "Together these used 5.6 vCPU-hours."]}}